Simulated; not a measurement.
{"material": "amorphous La₀.₈Mg₀.₂O₁.₀₂N₀.₂₅ on GaN", "family": "amorphous insulators on GaN and silicon carbide", "design": {"channel": "GaN", "host": "La", "guest": "Mg", "share": 0.2, "nitrogen": 0.2}, "what": "one cell of amorphous La₀.₈Mg₀.₂O₁.₀₂N₀.₂₅", "formula": "La32Mg8N10O41", "method": "Quenched from the melt with the learned potential PET-MAD, which also gave the vibrations, and relaxed with its cell in r²SCAN (our DFT code). The gap with vibrations is from one snapshot, so its difference from the gap at rest is noisy. A gap is at Γ. It passes over one filled level for every 20 anions, and up to as many empty ones that are spread over fewer than ten atoms. The optical permittivity is from r²SCAN in VASP.", "check_against_measurements": {"summary": "Barriers for holes were compared with 18 photoemission values from three groups, mostly of simple oxides on GaN. A change of insulator within one group's values was 0.63 eV off, against 1.03 eV for predicting no change, but among the metal oxides alone it was hardly better than predicting no change. Barriers for electrons failed the same check (1.6 eV off, no better than no change), and oxynitrides, the interface's own dipole and the other properties are unchecked.", "properties": {"barrier for holes": {"bar": "missed, with an error in a change of 0.63 eV, where 0.5 was allowed and predicting no change gives 1.03", "least_change_taken_as_resolved": "0.65 eV"}}, "failed": {"barrier for electrons": "an error in a change of 1.63 eV, against a bar of 0.50 and 1.60 for predicting no change"}}, "known_limit": "Against 12 measured cases on GaN and SiC, ten of this method's conduction edges were within about 0.8 eV, as often high as low. MgO's was about 3 eV too low, and that of an oxide of Al and Ti 1.5 eV too high. So a change in the barrier for electrons between insulators was no better than predicting none.", "caveats": ["By our own rule, a cell is partly crystallised if its cations' strongest Bragg peak is over half a perfect crystal's. Glassy ones have 0.15 to 0.4 of it, and some lie between.", "The hybrid's gaps of these glasses can miss those of real films by about 2 eV either way. Silica's is 9.9 eV against a measured 8.9 (Afanas'ev and Stesmans, 2000), and MgO's barriers on GaN are 2.3 eV for holes and 0.1 for electrons, against a measured 1.2 and 2.8 (Supardan and colleagues, 2019)."], "quench_ps": 13.8, "partly_crystallised": false, "density_g_cm3": 5.436, "optical_permittivity_zz": 4.575, "gap_ev": {"r2scan": 2.363, "hse06": 3.124, "dielectric_dependent_pbe0": 3.615, "dielectric_dependent_pbe0_with_vibrations": 3.505}, "cations": {"La": {"anions_around": 5.656, "median_bond_angstrom": 2.463}, "Mg": {"anions_around": 4.125, "median_bond_angstrom": 1.995}}, "largest_force_left_ev_angstrom": 0.034, "structure_from_learned_potential": {"lattice_angstrom": [[11.84, 0.0, 0.0], [0.0, 11.84, 0.0], [0.0, 0.0, 11.84]], "sites_fractional": [["La", 0.1849, 0.9697, 0.6465], ["La", 0.2498, 0.4211, 0.2478], ["N", 0.4048, 0.8072, 0.6144], ["O", 0.7658, 0.9446, 0.4783], ["La", 0.4709, 0.6836, 0.9525], ["O", 0.5949, 0.9185, 0.2879], ["La", 0.2737, 0.4619, 0.9216], ["O", 0.5353, 0.1465, 0.2082], ["La", 0.0147, 0.4017, 0.0436], ["La", 0.4079, 0.1403, 0.8536], ["N", 0.8693, 0.677, 0.3146], ["N", 0.8607, 0.5174, 0.0971], ["La", 0.5639, 0.4512, 0.4168], ["Mg", 0.5391, 0.1978, 0.5818], ["O", 0.5603, 0.1217, 0.4356], ["O", 0.8054, 0.1677, 0.1551], ["O", 0.1912, 0.4028, 0.47], ["La", 0.3842, 0.7271, 0.4379], ["N", 0.8921, 0.2136, 0.6963], ["O", 0.3701, 0.5653, 0.0909], ["Mg", 0.3146, 0.687, 0.7172], ["O", 0.2742, 0.2057, 0.3067], ["O", 0.3245, 0.9666, 0.7969], ["N", 0.0836, 0.4375, 0.8471], ["N", 0.5894, 0.2073, 0.9147], ["O", 0.9356, 0.757, 0.8844], ["O", 0.2039, 0.6006, 0.6279], ["O", 0.18, 0.1677, 0.6418], ["Mg", 0.9387, 0.2067, 0.2559], ["O", 0.0884, 0.9994, 0.8256], ["La", 0.9198, 0.0314, 0.0577], ["La", 0.252, 0.707, 0.1671], ["La", 0.7468, 0.8086, 0.9259], ["La", 0.1922, 0.1659, 0.1174], ["O", 0.9452, 0.5897, 0.5942], ["La", 0.884, 0.7648, 0.5033], ["N", 0.5437, 0.053, 0.6864], ["N", 0.436, 0.5707, 0.7852], ["O", 0.3234, 0.0592, 0.023], ["La", 0.1213, 0.9187, 0.3176], ["O", 0.9709, 0.8908, 0.6424], ["La", 0.6323, 0.2603, 0.0897], ["La", 0.852, 0.4817, 0.2957], ["N", 0.3153, 0.8683, 0.301], ["O", 0.8755, 0.1708, 0.4003], ["O", 0.2605, 0.6055, 0.3378], ["O", 0.4542, 0.3776, 0.2638], ["O", 0.6466, 0.2927, 0.6705], ["La", 0.1033, 0.582, 0.4647], ["La", 0.954, 0.7003, 0.114], ["O", 0.5999, 0.7317, 0.4526], ["O", 0.0949, 0.0303, 0.4769], ["O", 0.3761, 0.8214, 0.0517], ["O", 0.8266, 0.9838, 0.8785], ["O", 0.5766, 0.7992, 0.8175], ["Mg", 0.4671, 0.9064, 0.7427], ["O", 0.6415, 0.6977, 0.053], ["La", 0.708, 0.0791, 0.3151], ["Mg", 0.956, 0.9057, 0.8026], ["O", 0.8164, 0.8638, 0.1083], ["La", 0.8151, 0.3998, 0.6334], ["La", 0.1383, 0.2204, 0.4454], ["Mg", 0.7013, 0.5458, 0.0753], ["La", 0.7106, 0.1275, 0.7804], ["O", 0.2202, 0.7095, 0.8545], ["Mg", 0.4427, 0.221, 0.341], ["O", 0.5825, 0.4477, 0.0185], ["O", 0.0218, 0.1943, 0.9963], ["O", 0.0695, 0.7749, 0.4403], ["La", 0.0485, 0.6182, 0.7732], ["N", 0.2237, 0.3467, 0.0683], ["La", 0.3266, 0.4227, 0.6177], ["O", 0.1014, 0.8481, 0.1163], ["La", 0.5652, 0.4045, 0.82], ["O", 0.0367, 0.0788, 0.2188], ["O", 0.1091, 0.5739, 0.127], ["O", 0.6996, 0.5268, 0.7318], ["O", 0.0249, 0.3474, 0.2612], ["La", 0.0585, 0.2221, 0.7971], ["La", 0.5665, 0.9349, 0.508], ["La", 0.6854, 0.7457, 0.2594], ["La", 0.9062, 0.0664, 0.5558], ["O", 0.4499, 0.5526, 0.533], ["La", 0.2164, 0.8937, 0.9429], ["O", 0.6396, 0.5391, 0.2401], ["O", 0.3712, 0.3259, 0.7985], ["O", 0.7497, 0.4231, 0.4548], ["Mg", 0.4991, 0.4899, 0.1555], ["La", 0.4354, 0.9666, 0.178], ["O", 0.4428, 0.309, 0.5013], ["La", 0.5715, 0.6594, 0.6596]]}, "structure_after_r2scan": {"lattice_angstrom": [[11.771, 0.24, -0.039], [0.24, 12.047, 0.11], [-0.039, 0.11, 11.716]], "sites_fractional": [["La", 0.1777, 0.92, 0.6348], ["La", 0.2233, 0.4241, 0.2575], ["N", 0.4058, 0.8004, 0.6044], ["O", 0.7785, 0.9514, 0.4653], ["La", 0.4839, 0.674, 0.9642], ["O", 0.5573, 0.8802, 0.3089], ["La", 0.2736, 0.4603, 0.9197], ["O", 0.5478, 0.1106, 0.1878], ["La", 0.0011, 0.4014, 0.0389], ["La", 0.3863, 0.1393, 0.8194], ["N", 0.8848, 0.7017, 0.3263], ["N", 0.8586, 0.5194, 0.1327], ["La", 0.5811, 0.4227, 0.4106], ["Mg", 0.5347, 0.1935, 0.5648], ["O", 0.5764, 0.1169, 0.4223], ["O", 0.8016, 0.1701, 0.1367], ["O", 0.1809, 0.3936, 0.4653], ["La", 0.4133, 0.7299, 0.4231], ["N", 0.8973, 0.2202, 0.6902], ["O", 0.3573, 0.5617, 0.086], ["Mg", 0.3121, 0.6905, 0.7119], ["O", 0.3048, 0.1469, 0.2931], ["O", 0.3199, 0.9588, 0.7898], ["N", 0.0811, 0.4927, 0.8813], ["N", 0.578, 0.2173, 0.8952], ["O", 0.9099, 0.773, 0.8913], ["O", 0.2096, 0.59, 0.6333], ["O", 0.2133, 0.1478, 0.6698], ["Mg", 0.9346, 0.2035, 0.2472], ["O", 0.0579, 0.008, 0.8662], ["La", 0.9248, 0.0405, 0.0405], ["La", 0.2493, 0.7023, 0.1782], ["La", 0.7282, 0.838, 0.9438], ["La", 0.189, 0.1738, 0.1206], ["O", 0.9466, 0.59, 0.5901], ["La", 0.8718, 0.7725, 0.5135], ["N", 0.5355, 0.0542, 0.6795], ["N", 0.4288, 0.5819, 0.7979], ["O", 0.3066, 0.0625, 0.01], ["La", 0.109, 0.9192, 0.3211], ["O", 0.9659, 0.9085, 0.646], ["La", 0.6196, 0.253, 0.0825], ["La", 0.9079, 0.4888, 0.3155], ["N", 0.2956, 0.8539, 0.299], ["O", 0.8476, 0.1619, 0.3757], ["O", 0.2939, 0.5943, 0.3549], ["O", 0.4913, 0.3437, 0.2445], ["O", 0.6341, 0.3035, 0.6388], ["La", 0.1142, 0.6067, 0.4643], ["La", 0.9428, 0.7092, 0.1257], ["O", 0.6633, 0.7457, 0.4988], ["O", 0.1043, 0.045, 0.4763], ["O", 0.3708, 0.812, 0.0527], ["O", 0.8085, 0.9994, 0.8724], ["O", 0.5733, 0.7988, 0.8211], ["Mg", 0.4629, 0.9011, 0.7351], ["O", 0.6634, 0.6982, 0.0627], ["La", 0.7214, 0.0462, 0.2839], ["Mg", 0.9407, 0.9149, 0.806], ["O", 0.7991, 0.8945, 0.1316], ["La", 0.8196, 0.4063, 0.6303], ["La", 0.2244, 0.1991, 0.4767], ["Mg", 0.6969, 0.5412, 0.0982], ["La", 0.7024, 0.138, 0.7666], ["O", 0.1798, 0.772, 0.7857], ["Mg", 0.462, 0.1975, 0.3177], ["O", 0.5815, 0.4561, 0.021], ["O", 0.0151, 0.2102, 0.9904], ["O", 0.0998, 0.7943, 0.4826], ["La", 0.0319, 0.6411, 0.7697], ["N", 0.2133, 0.3551, 0.0725], ["La", 0.335, 0.4388, 0.6012], ["O", 0.0961, 0.828, 0.1167], ["La", 0.5565, 0.4038, 0.8131], ["O", 0.0336, 0.0728, 0.2055], ["O", 0.0914, 0.5753, 0.2216], ["O", 0.7026, 0.5153, 0.7424], ["O", 0.0314, 0.3317, 0.2448], ["La", 0.0615, 0.1977, 0.7954], ["La", 0.5829, 0.9389, 0.5094], ["La", 0.6885, 0.7358, 0.2729], ["La", 0.9115, 0.0825, 0.5375], ["O", 0.4868, 0.5434, 0.5302], ["La", 0.2154, 0.8988, 0.941], ["O", 0.5962, 0.5604, 0.2531], ["O", 0.36, 0.3358, 0.7772], ["O", 0.7687, 0.4334, 0.443], ["Mg", 0.4847, 0.4811, 0.1581], ["La", 0.4139, 0.964, 0.1841], ["O", 0.4153, 0.2851, 0.484], ["La", 0.5822, 0.6587, 0.6661]]}, "run_times": ["r²SCAN and HSE06 on the channel's crystal in our DFT code (4 atoms): 11 s on 16 vCPUs (Intel Xeon).", "melt, quench and vibrations of the glass with PET-MAD, 6 runs (91 atoms): 867 to 961 s each on 4 vCPUs (Intel Xeon).", "r²SCAN relaxation of the glass in our DFT code, 6 runs (91 atoms): 264 to 582 s each on 16 vCPUs (Intel Xeon).", "levels of the glass in our DFT code, once with HSE06 and twice with dielectric-dependent PBE0, 6 runs (91 atoms): 442 to 531 s each on 16 vCPUs (Intel Xeon).", "melt and quench of the insulator on the channel with PET-MAD, 10 runs (278 atoms): 821 to 1,419 s each on 16 vCPUs (AMD EPYC, Intel Xeon).", "r²SCAN relaxation of the stack in our DFT code, 10 runs (368 atoms): 492 to 2,160 s each on 16 vCPUs (Intel Xeon)."]}